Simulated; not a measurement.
{"formula": "BaRh(BO3)2", "space_group": "R-3", "property": "effective masses", "method": {"name": "r²SCAN without spin–orbit coupling or phonons, as the bare bands' conductivity masses, averaged over each edge's carriers at 300 K", "program": "The DFT code and BoltzTraP2 26.3.1", "known_error": "We have no test on magnets or on bands as narrow as its holes', whose masses depend strongly on the functional, and whose real carriers often hop as small polarons."}, "notes": ["A carrier's mass is the harmonic mean over directions.", "The distance to the next band is the least at one k-point, among the states within 0.1 eV of the edge.", "The masses are averaged over magnetic domains.", "The moments are held in their order, which a real crystal may have lost at 300 K. Another order, even of nearly the same energy, can halve or double a heavy mass.", "The remaining notes are on the crystal's structure and ground state.", "r²SCAN can choose the wrong magnetic order, or give one to a crystal that really has none."], "caution": "Some of these results are doubtful; see the notes after them.", "values": {"electron_mass_mₑ": 2.8, "electron_masses_by_direction_mₑ": {"in the ab plane": 2.8, "along c": 3.0}, "electron_density_of_states_mass_mₑ": 2.9, "effective_density_of_conduction_states_at_300_K_per_cm3": 1.2e+20, "distance_to_the_next_conduction_band_of_its_spin_eV": 1.92, "hole_mass_mₑ": 3.4, "hole_masses_by_direction_mₑ": {"in the ab plane": 2.9, "along c": 5.1}, "hole_density_of_states_mass_mₑ": 5.3, "effective_density_of_valence_states_at_300_K_per_cm3": 3.1e+20, "distance_to_the_next_valence_band_of_its_spin_eV": 0.01}, "structure": {"cell": {"a": 4.943, "c": 17.58}, "sites": [["Ba", "3a", 0, 0, 0], ["Rh", "3b", 0, 0, 0.5], ["B", "6c", 0, 0, 0.2264], ["O", "18f", 0.0306, 0.4253, 0.899]], "relaxed_in": "r²SCAN", "starting_structure": "a calculated one from the Alexandria database"}, "ground_state": {"method": "r²SCAN", "program": "dft", "energy_above_hull_meV_per_atom": 94, "magnetic_order": "antiferromagnetic"}, "notes_on_the_results": {"notes": ["The gap of these bands, 0.16 eV, is well under HSE06's, 1.61, but HSE06 can overstate the gaps of such compounds, so either may be the nearer.", "The real crystal may be a metal, without these band edges.", "The magnetic cell is twice as large as the crystal's primitive cell. That folds the bands, so the next band can be the same one, brought from another wavevector.", "The remaining notes are on the crystal's structure and ground state.", "A distortion to a lower symmetry strains the crystal by up to 2.3% and shifts atoms by up to 0.07 Å, which is averaged out in the structure that is given.", "Without a U, the gap in r²SCAN of a compound with moments on an open d shell can be several times too narrow.", "The ground state leaves out spin–orbit coupling, which is strong on Rh, and can change or remove the moments, and with them the order and any gap."]}, "run_times": {"this_property": ["r²SCAN single point with band energies, 5 runs (20 atoms, 400 k-points, spin-polarised): from 47 s to 91 s (both of those: bands at 320 k-points) on 16 vCPUs (AMD EPYC), summing to 5.6 min.", "BoltzTraP2, band interpolation and Boltzmann transport (20 atoms, 10 bands, 651 irreducible k-points): 15 s on 4 vCPUs (AMD EPYC).", "Together these used 90 vCPU-minutes."]}}